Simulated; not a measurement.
{"formula": "NiTe2", "space_group": "P-3m1", "property": "sound speeds, the Debye temperature, and rough estimates of the thermal conductivity", "method": {"name": "Christoffel's equation for sound, starting from the crystal as relaxed in optB86b-vdW", "program": "VASP 6.6.1", "run_in": "optB86b-vdW", "by_quantity": ["Debye temperature, longitudinal speed of sound, transverse speed of sound: optB86b-vdW, from the elastic constants"], "in_general": "The elastic constants, from strained cells in the ground state's own method, give the speeds and the Debye temperature. Cahill's model gives the conductivity of a glass, and Slack's formula a rough one for the crystal, with no scattering calculated and the anharmonicity guessed from Poisson's ratio. In our test on 51 measured crystals, with r²SCAN's elastic constants, Slack's was typically off by a factor of 2.6, either way. The ground state's own program gives the stresses. Our own scripts fit the elastic constants to them, and apply the published formulas."}, "values": {"longitudinal_sound_speed_of_a_polycrystal_in_km/s": 3.57, "shear_sound_speed_of_a_polycrystal_in_km/s": 1.94, "Debye_mean_of_the_sound_speeds_in_km/s": 2.11, "highest_sound_speed_in_any_direction_in_km/s": 4.16, "lowest_sound_speed_in_any_direction_in_km/s": 1.55, "acoustic_impedance_of_a_polycrystal_in_MRayl": 27.5, "Debye_temperature_from_the_elastic_constants_in_K": 222, "least_lattice_thermal_conductivity_at_300_K_by_Cahill's_model_in_W/(m_K)": 0.5, "lattice_thermal_conductivity_at_300_K_by_Slack's_formula_in_W/(m_K)": null}, "structure": {"cell": {"a": 3.866, "c": 5.235}, "sites": [["Ni", "1a", 0, 0, 0], ["Te", "2d", "1/3", "2/3", 0.2511]], "relaxed_in": "optB86b-vdW", "starting_structure": "a measured one from the Crystallography Open Database"}, "notes_on_the_results": {"notes": ["Sound, from the elastic constants by VASP's optB86b-vdW: in a polycrystal 3.57 km/s lengthwise and 1.94 in shear, from a bulk modulus of 59.5 GPa, a shear modulus of 28.9 GPa and a density of 7.69 g/cm³. Its acoustic impedance is 27.5 MRayl.", "The three waves' speeds in km/s are 4.11, 2.46 and 1.55 along a; 3.02, 1.71 and 1.71 along c. Over all directions they range from 1.55 to 4.16.", "Debye temperature: 222 K, from a mean speed of 2.11 km/s, which is over the single crystal's directions and weights the slowest waves most.", "Cahill's model gives 0.50 W/(m K) at 300 K for the conductivity that its lattice would have as a glass, which is roughly the least that it could have.", "In optB86b-vdW it is a metal, whose electrons carry and scatter heat, so Slack's estimate is left out."]}, "run_times": {"this_calculation": ["The learned potential PET-OMat, finite-difference Hessian to precondition DFT's relaxation, 4 runs (3 atoms): 7 to 9 s each on 4 vCPUs (Intel Xeon), summing to 33 s.", "VASP, optB86b-vdW relaxation in a fixed cell for the elastic constants, 4 runs (3 atoms, 5,054 k-points): from 6.1 min to 8.7 min (both of those: 3 steps) on 16 vCPUs (AMD EPYC), summing to 28 min.", "Together these used 7.6 vCPU-hours."]}}